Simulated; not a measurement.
{"formula": "CuN3", "space_group": "I4_1/amd", "property": "a calculation that gave no result", "of": "the paramagnet's gap, local moments and mass enhancement, from its d electrons' repulsion", "method": {"name": "DFT+DMFT, starting from the crystal as relaxed in r²SCAN", "program": "Quantum ESPRESSO 7.5", "settings": {"double_counting": "following", "bands": "pbesol", "kelvin": 600, "anion_u": true}, "in_general": "Dynamical mean-field theory solves open d shells' density–density repulsion by quantum Monte Carlo, without magnetic order, spin–orbit coupling or correlations between atoms. It starts from DFT, with a fixed U lowering anions' p levels. U is from linear response (±0.5 eV), and J 70% of the atom's. Gaps are mostly within 1 eV of measurement (Fe₂O₃'s is nearly doubled), γ within about threefold. Some Mott insulators stay metallic. This calculation starts from PBEsol's bands. In our tests its gaps on r²SCAN's and PBEsol's bands differed by up to about 0.8 eV, either way. On r²SCAN's its γ was lower in 9 of 10 metals, typically by 15%, and so further below measurement in 8. On r²SCAN's bands over a third of the high-spin oxides of Mn, Fe and Co didn't settle, and so got no values. On PBEsol's, the fluoride MnF₂'s gap is 2 to 4 eV too narrow. Quantum ESPRESSO gives the bands and U. TRIQS gives the orbitals and lattice sums, and w2dynamics the Monte Carlo, which TRIQS repeats. Our own scripts run the loop, fit the self-energy, and derive gaps, masses and γ."}, "notes": ["Its times may leave out other runs that it had begun."], "structure": {"origin_choice": 2, "cell": {"a": 8.355, "c": 5.779}, "sites": [["Cu", "8c", 0, 0, 0], ["N", "8d", 0, 0, 0.5], ["N", "16h", 0, 0.0562, 0.6864]], "relaxed_in": "r²SCAN", "starting_structure": "a measured one from the Crystallography Open Database"}, "notes_on_the_results": {"notes": ["In PBEsol without spin, the d shell of Cu has under 0.25 states in the nearest 1.5 eV of the filled bands or of the empty ones. That is this method's cut-off, so it finds no open shell to correlate."]}, "run_times": {"this_calculation": ["Quantum ESPRESSO, PBEsol ground state with its orbital projections (16 atoms): 33 s on 16 vCPUs (AMD EPYC)."]}}